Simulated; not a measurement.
{"formula": "Rh2CrSb", "space_group": "I4/mmm", "property": "magnetocrystalline anisotropy and orbital moments", "method": {"name": "r²SCAN with spin–orbit coupling, in the projected form, by second variation, summed by tetrahedra", "program": "dft", "known_error": "On 20 ferromagnetic metals in our tests, given their measured structures and orders, it had the measured easy direction for 16 and the anisotropy constant within a factor of two for 10, but another order can reverse its sign. r²SCAN has no unique form for spins that can tilt. On 60 random magnets with small cells, in the DFT code but with smearing, older PAW data and coarser k-meshes, the spin–orbit part in its multicollinear form, which we trust less, differed from the projected form's by a median of 21%, and had the other sign for 6. In the projected form, second variation came within 10% of self-consistent runs for 56 of the 58 of those that had both."}, "notes": ["The anisotropy is for 0 K, and includes the dipolar energy. We haven't tested the orbital moments against measurements.", "The remaining notes are on the crystal's structure and ground state.", "r²SCAN can give a metal moments that are too large, or that the real one lacks, and can choose the wrong order."], "values": {"anisotropy_constant_MJ_per_m3": 3.16, "anisotropy_energy_meV_per_magnetic_atom": 1.2, "easy_axis": "c", "direction_is_clear_of_the_k_point_error": true, "orbital_moments_μB": {"spins along c": {"Cr": 0.019, "Sb": 0.002}, "spins along a": {"Cr": 0.009, "Sb": 0.003}}}, "structure": {"cell": {"a": 4.101, "c": 7.251}, "sites": [["Rh", "4d", 0, 0.5, 0.25], ["Cr", "2a", 0, 0, 0], ["Sb", "2b", 0, 0, 0.5]], "relaxed_in": "r²SCAN", "starting_structure": "a calculated one from the Alexandria database"}, "ground_state": {"method": "r²SCAN", "program": "dft", "energy_above_hull_meV_per_atom": 0, "magnetic_order": "antiferromagnetic"}, "notes_on_the_results": {"notes": ["In the calculated order, spins are parallel out to 4.10 Å, and opposed in all of the Cr–Cr pairs at 4.64 Å and in none at 5.80 Å. The real crystal's pattern can be another.", "Spin–orbit coupling is added to the collinear state by second variation. In r²SCAN the spin moments within atomic spheres are Cr ±3.36, Sb ±0.07 μB.", "The easy axis is c. Spins at right angles to it, along a, cost 1.20 meV per magnetic atom more, so K = 3.16 MJ/m³, to within about 0.11 from the k-points and how they are summed.", "In meV per magnetic atom, the energy along a less that along c is made of +1.17 from spin–orbit coupling in second variation with smearing, +0.09 from removing the smearing and −0.05 from the dipolar fields between the atoms (without a sample's shape). Half the change in each element's spin–orbit energy is Rh +1.30, Cr −0.22, Sb +0.07. That splits what two elements cause together equally between them, and would add up to the first part if second order were exact.", "Orbital moments are means over a site's atoms, projected on orthogonalised (Löwdin) atomic orbitals, in second variation, and positive where parallel to the atom's spin.", "The dipolar part is summed over the spin density of the run without spin–orbit coupling. It leaves out each atom's field on itself, taking an atom to be all the points that lie nearest to it.", "In its projected form, r²SCAN sees the spin density only along the direction that is being tested, so a tilt of the spins away from that direction has no exchange field.", "The finest k-mesh has 3,240 points. The directions' energies are summed on it by tetrahedra, which have no smearing but converge more slowly with the k-mesh. The density, the spin and orbital moments and the elements' shares have a Gaussian smearing of 0.1 eV. The PAW data and the cutoff, of 528 eV, are the defaults of the DFT code."]}, "run_times": {"this_property": ["r²SCAN single point (8 atoms, 405 k-points, spin-polarised): 18 s on 4 vCPUs (Intel Xeon).", "NumPy and SciPy, dipolar sum over the spin density: 4 s on 4 vCPUs (Intel Xeon).", "r²SCAN single point with force-theorem magnetic anisotropy, continued from the converged state (8 atoms, 405 k-points, 3,240-point k-mesh for the non-self-consistent bands, spin-polarised): 3.6 min on 4 vCPUs (Intel Xeon).", "Together these used 16 vCPU-minutes."]}}